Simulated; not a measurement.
{"formula": "Fe2As", "space_group": "P4/nmm", "property": "sound speeds, the Debye temperature, and rough estimates of the thermal conductivity", "method": {"name": "Christoffel's equation for sound, starting from the crystal as relaxed in LDA", "program": "dft", "run_in": "LDA", "by_quantity": ["Debye temperature, longitudinal speed of sound, transverse speed of sound: LDA, from the elastic constants"], "in_general": "The elastic constants, from strained cells in the ground state's own method, give the speeds and the Debye temperature. Cahill's model gives the conductivity of a glass, and Slack's formula a rough one for the crystal, with no scattering calculated and the anharmonicity guessed from Poisson's ratio. In our test on 51 measured crystals, with r²SCAN's elastic constants, Slack's was typically off by a factor of 2.6, either way. The ground state's own program gives the stresses. Our own scripts fit the elastic constants to them, and apply the published formulas."}, "values": {"longitudinal_sound_speed_of_a_polycrystal_in_km/s": 5.53, "shear_sound_speed_of_a_polycrystal_in_km/s": 2.5, "Debye_mean_of_the_sound_speeds_in_km/s": 2.77, "highest_sound_speed_in_any_direction_in_km/s": 6.65, "lowest_sound_speed_in_any_direction_in_km/s": 1.84, "acoustic_impedance_of_a_polycrystal_in_MRayl": 48.7, "Debye_temperature_from_the_elastic_constants_in_K": 363, "least_lattice_thermal_conductivity_at_300_K_by_Cahill's_model_in_W/(m_K)": 0.99, "lattice_thermal_conductivity_at_300_K_by_Slack's_formula_in_W/(m_K)": null}, "structure": {"origin_choice": 2, "cell": {"a": 3.51, "c": 5.712}, "sites": [["Fe", "2a", 0.75, 0.25, 0], ["Fe", "2c", 0.25, 0.25, 0.33], ["As", "2c", 0.25, 0.25, 0.7322]], "relaxed_in": "LDA", "starting_structure": "a measured one from the Crystallography Open Database"}, "notes_on_the_results": {"notes": ["Sound, from the elastic constants by the DFT code's LDA: in a polycrystal 5.53 km/s lengthwise and 2.50 in shear, from a bulk modulus of 196 GPa, a shear modulus of 54.9 GPa and a density of 8.80 g/cm³. Its acoustic impedance is 48.7 MRayl.", "The three waves' speeds in km/s are 5.51, 3.16 and 1.84 along a; 6.65, 1.84 and 1.84 along c. Over all directions they range from 1.84 to 6.65.", "Debye temperature: 363 K, from a mean speed of 2.77 km/s, which is over the single crystal's directions and weights the slowest waves most.", "Cahill's model gives 0.99 W/(m K) at 300 K for the conductivity that its lattice would have as a glass, which is roughly the least that it could have.", "In LDA it is a metal, whose electrons carry and scatter heat, so Slack's estimate is left out."]}, "run_times": {"this_calculation": ["LDA relaxation in a fixed cell for the elastic constants, 5 runs (12 atoms, 2,166 k-points, spin-polarised): from 39 s (3 steps) to 7.2 min (5 steps) on 16 vCPUs, summing to 15 min."]}}